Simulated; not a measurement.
{"formula": "Sr2Ir2Zn3Ga", "space_group": "Cm", "property": "electric field gradients and quadrupole couplings", "method": {"name": "r²SCAN", "program": "dft", "known_error": "These runs use's own PAW data, which differ from the ground state's."}, "notes": ["The gradients are for atoms at rest. Vzz is the tensor's principal value of largest size. A coupling is the size of eQVzz/h, for the isotope's tabulated quadrupole moment Q (Stone, IAEA, INDC(NDS)-0833, 2021). A site's number counts its element's sites in the structure's order.", "Spin–orbit coupling is left out, which can move the gradients at and beside Ir. In our tests it moved some heavy elements' by next to nothing, and Bi's in Bi₂Se₃ by over half."], "caution": "Some of these results are doubtful; see the notes after them.", "values": {"sites": {"Sr1": {"Vzz_1e21_V_per_m2": -7.88, "asymmetry": 0.78, "isotope": "87Sr", "quadrupole_coupling_size_MHz": 58.1, "highest_NQR_line_MHz": 9.18}, "Sr2": {"Vzz_1e21_V_per_m2": 7.8, "asymmetry": 0.96, "isotope": "87Sr", "quadrupole_coupling_size_MHz": 57.5, "highest_NQR_line_MHz": 8.84}, "Ir1": {"Vzz_1e21_V_per_m2": 7.63, "asymmetry": 0.34, "Vzz_axis": "at 83° to its shortest bond (to Ga)", "isotope": "191Ir", "quadrupole_coupling_size_MHz": 151, "highest_NQR_line_MHz": 76.8}, "Ir2": {"Vzz_1e21_V_per_m2": -6.01, "asymmetry": 0.47, "Vzz_axis": "at 21° to its shortest bond (to Zn)", "isotope": "191Ir", "quadrupole_coupling_size_MHz": 119, "highest_NQR_line_MHz": 61.4}, "Zn1": {"Vzz_1e21_V_per_m2": 6.31, "asymmetry": 0.15, "isotope": "67Zn", "quadrupole_coupling_size_MHz": 18.6, "highest_NQR_line_MHz": 5.56}, "Zn2": {"Vzz_1e21_V_per_m2": 5.44, "asymmetry": 0.05, "isotope": "67Zn", "quadrupole_coupling_size_MHz": 16.1, "highest_NQR_line_MHz": 4.81}, "Zn3": {"Vzz_1e21_V_per_m2": 6.8, "asymmetry": 0.45, "isotope": "67Zn", "quadrupole_coupling_size_MHz": 20.1, "highest_NQR_line_MHz": 5.8}, "Ga": {"Vzz_1e21_V_per_m2": 7.23, "asymmetry": 0.21, "isotope": "69Ga", "quadrupole_coupling_size_MHz": 29.9, "highest_NQR_line_MHz": 15.0}}}, "structure": {"cell": {"a": 11.183, "b": 4.155, "c": 7.326, "beta": 90.46}, "sites": [["Sr", "2a", 0, 0, 0], ["Sr", "2a", 0.1105, 0, 0.5042], ["Ir", "2a", 0.2741, 0, 0.9934], ["Ir", "2a", 0.8326, 0, 0.5073], ["Zn", "2a", 0.376, 0, 0.3127], ["Zn", "2a", 0.3883, 0, 0.6875], ["Zn", "2a", 0.735, 0, 0.1929], ["Ga", "2a", 0.7267, 0, 0.8122]], "relaxed_in": "r²SCAN", "starting_structure": "a calculated one from the Open Quantum Materials Database"}, "ground_state": {"method": "r²SCAN", "program": "dft", "energy_above_hull_meV_per_atom": 44, "magnetic_order": "none"}, "notes_on_the_results": {"notes": ["By Löwdin's projections in the DFT code, Ir1's d orbitals hold 8.43 electrons, and dxy + dx²−y² − (dxz + dyz)/2 − dz² is −0.11, with z along the axis of Vzz; Ir2's d orbitals hold 8.50 electrons, and dxy + dx²−y² − (dxz + dyz)/2 − dz² is +0.08, with z along the axis of Vzz. These counts move charge from anions to cations, so they compare only between sites with like neighbours, and to about 0.03 electron. A positive imbalance makes Vzz more positive, but uneven p orbitals, which aren't counted, often outweigh it.", "The gradient at Ir1 and Ir2 is less sure than the known error says.", "At Sr1, Sr2, Zn1, Zn2, Zn3 and Ga, a coarser mesh of k-points may change the gradient by up to a quarter, or by 0.04 × 10²¹ V/m² where it is small.", "Where the asymmetry is near 1, Vzz's sign and axis say little."]}, "run_times": {"this_property": ["r²SCAN single point with electric field gradients (8 atoms, 2,400 k-points): 3.2 min on 16 vCPUs (Intel Xeon).", "r²SCAN single point with electric field gradients on a coarser k-mesh as a check (8 atoms, 1,080 k-points): 92 s on 4 vCPUs (Intel Xeon).", "r²SCAN single point (8 atoms, 540 k-points): 20 s on 16 vCPUs (AMD EPYC).", "Together these used 62 vCPU-minutes."]}}